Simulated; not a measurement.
{"formula": "YTe3", "space_group": "Cmcm", "property": "sound speeds, the Debye temperature, and rough estimates of the thermal conductivity", "method": {"name": "Christoffel's equation for sound, starting from the crystal as relaxed in optB86b-vdW", "program": "VASP 6.6.1", "in_general": "The elastic constants, from strained cells in the ground state's own method, give the speeds and the Debye temperature. Cahill's model gives the conductivity of a glass, and Slack's formula a rough one for the crystal, with no scattering calculated and the anharmonicity guessed from Poisson's ratio. In our test on 51 measured crystals, with r²SCAN's elastic constants, Slack's was typically off by a factor of 2.6, either way. The ground state's own program gives the stresses. Our own scripts fit the elastic constants to them, and apply the published formulas."}, "structure": {"cell": {"a": 4.319, "b": 25.604, "c": 4.327}, "sites": [["Y", "4c", 0, 0.1698, 0.25], ["Te", "4c", 0, 0.2941, 0.25], ["Te", "4c", 0, 0.5722, 0.25], ["Te", "4c", 0, 0.9278, 0.25]], "relaxed_in": "optB86b-vdW", "starting_structure": "a calculated one from the Materials Project"}, "values": {"longitudinal_sound_speed_of_a_polycrystal_in_km/s": null, "shear_sound_speed_of_a_polycrystal_in_km/s": null, "Debye_mean_of_the_sound_speeds_in_km/s": null, "highest_sound_speed_in_any_direction_in_km/s": null, "lowest_sound_speed_in_any_direction_in_km/s": null, "acoustic_impedance_of_a_polycrystal_in_MRayl": null, "Debye_temperature_from_the_elastic_constants_in_K": null, "least_lattice_thermal_conductivity_at_300_K_by_Cahill's_model_in_W/(m_K)": null, "lattice_thermal_conductivity_at_300_K_by_Slack's_formula_in_W/(m_K)": null}, "notes_on_the_results": {"notes": ["Sound, from the elastic constants by VASP's optB86b-vdW: not settled, since a strained cell's calculation failed."]}, "run_times": {"this_calculation": ["The learned potential PET-OMat, finite-difference Hessian to precondition DFT's relaxation, 3 runs (8 atoms): 10 to 13 s each on 4 vCPUs (AMD EPYC), summing to 35 s.", "VASP, optB86b-vdW relaxation in a fixed cell for the elastic constants, 2 runs (8 atoms, 16×16×16 k-mesh): 2.0 h (4 steps) and 2.6 h (6 steps) on 16 vCPUs.", "VASP, optB86b-vdW relaxation in a fixed cell for the elastic constants, unfinished (8 atoms, 16×16×16 k-mesh): 6.0 h on 16 vCPUs (AMD EPYC).", "Together these used 171 vCPU-hours."]}}